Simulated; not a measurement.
{"formula": "FeIr", "space_group": "Cm", "property": "Mössbauer parameters", "of": {"nucleus": "193Ir"}, "method": {"name": "r²SCAN", "program": "dft", "known_error": "These runs use the DFT code's usual PAW data, as the ground state did."}, "notes": ["The hyperfine field rests on the calculated magnetic order, leaves out its orbital and dipolar parts, which can be as large, and isn't given as a value. It has hardly been tested at this nucleus, and may be several times off.", "Spin–orbit coupling is left out, which can move the gradients at and beside Ir. In our tests it moved some heavy elements' by next to nothing, and Bi's in Bi₂Se₃ by over half.", "The gradients are those of the magnetic state, whose order, uneven filling of the orbitals or slight distortion can give a site a gradient or an asymmetry that the structure's symmetry forbids.", "Where the asymmetry is near 1, the signs and Vzz's axis say little.", "The remaining notes are on the crystal's structure and ground state.", "r²SCAN puts the magnetic metals Cr, Fe and Co too low in energy beside many of their compounds, so one that has been made can seem unstable, most of all where that element is among its competing phases.", "r²SCAN can give a metal moments that are too large, or that the real one lacks, and can choose the wrong order."], "caution": "The crystal's structure or ground state is in some doubt; see the notes after the results.", "values": {"sites": {"Ir1": {"isomer_shift_mm_per_s": 0.54, "quadrupole_splitting_mm_per_s": 0.62, "Vzz_1e21_V_per_m2": 3.74, "asymmetry": 0.68, "Vzz_axis": "at 56° to its shortest bond (to Fe)", "contact_hyperfine_field_T": null}, "Ir2": {"isomer_shift_mm_per_s": 0.62, "quadrupole_splitting_mm_per_s": -0.9, "Vzz_1e21_V_per_m2": -5.13, "asymmetry": 0.95, "Vzz_axis": "along b (towards a neighbouring Ir)", "contact_hyperfine_field_T": null}, "Ir3": {"isomer_shift_mm_per_s": 0.62, "quadrupole_splitting_mm_per_s": -1.23, "Vzz_1e21_V_per_m2": -7.52, "asymmetry": 0.64, "Vzz_axis": "along b (towards a neighbouring Ir)", "contact_hyperfine_field_T": null}}, "mean_isomer_shift_mm_per_s": 0.59}, "structure": {"cell": {"a": 9.568, "b": 2.726, "c": 6.351, "beta": 105.94}, "sites": [["Fe", "2a", 0, 0, 0], ["Fe", "2a", 0.0582, 0, 0.6117], ["Fe", "2a", 0.378, 0, 0.2781], ["Ir", "2a", 0.3398, 0, 0.6686], ["Ir", "2a", 0.6525, 0, 0.3316], ["Ir", "2a", 0.7187, 0, 0.9423]], "relaxed_in": "r²SCAN", "starting_structure": "a calculated one from the Alexandria database"}, "ground_state": {"method": "r²SCAN", "program": "dft", "energy_above_hull_meV_per_atom": 109, "magnetic_order": "antiferromagnetic"}, "notes_on_the_results": {"notes": ["The parameters are for atoms at rest. Velocities are for the γ ray of 73 keV. The splitting has the sign of eQVzz, for the ground level's tabulated quadrupole moment Q of +751 mb (Stone, IAEA, INDC(NDS)-0833, 2021). A site's number counts its element's sites in the structure's order.", "At Ir1 the calculation gives a contact hyperfine field of size 3.8 T.", "At Ir2 the calculation gives a contact hyperfine field of size 82.3 T.", "At Ir3 the calculation gives a contact hyperfine field of size 38.8 T.", "By Löwdin's projections in the DFT code, Ir1's d orbitals hold 8.01 electrons, and dxy + dx²−y² − (dxz + dyz)/2 − dz² is −0.08, with z along the axis of Vzz; Ir2's d orbitals hold 8.04 electrons, and dxy + dx²−y² − (dxz + dyz)/2 − dz² is +0.03, with z along the axis of Vzz; Ir3's d orbitals hold 8.04 electrons, and dxy + dx²−y² − (dxz + dyz)/2 − dz² is +0.04, with z along the axis of Vzz. These counts move charge from anions to cations, so they compare only between sites with like neighbours, and to about 0.03 electron. A positive imbalance makes Vzz more positive, but uneven p orbitals, which aren't counted, often outweigh it.", "The isomer shift is against Ir metal, from the density at the nucleus by a straight line that is fitted to the measured shifts of 7 sites. So few sites make the known error itself unsure, and five of them are complex ions, which we calculated in salts of our own choice.", "The remaining notes are on the crystal's structure and ground state.", "The crystal lies 109 meV per atom above another structure of this formula, one built by analogy with a form of FeRh, in space group Pm-3m.", "Against the structure on which the magnetic orders were first compared, the lowest one's relaxation strains the crystal by up to 2.7% and shifts atoms by up to 0.11 Å."]}, "run_times": {"this_property": ["r²SCAN single point with electric field gradients (12 atoms, 1,225 k-points, spin-polarised): 2.0 min on 16 vCPUs (Intel Xeon).", "r²SCAN single point with electric field gradients on a coarser k-mesh as a check (12 atoms, 576 k-points, spin-polarised): 1.8 min on 16 vCPUs (Intel Xeon).", "r²SCAN single point (12 atoms, 576 k-points, spin-polarised): 59 s on 16 vCPUs (AMD EPYC).", "Together these used 76 vCPU-minutes."]}}